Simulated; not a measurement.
{"formula": "OsSi", "space_group": "P2_13", "property": "relaxed structure and formation energy", "method": {"name": "r²SCAN", "program": "our DFT code", "known_error": "On alloys and other crystals with few anions or none in our tests, it missed measured formation enthalpies by 0.05 eV per atom and volumes by 1.5% on average. Its competing phases and elements may have used one too. Put on one zero, their energies agreed within 0.13 meV per atom in nine of ten, but about one magnetic run in fifty ended in another state."}, "notes": ["A learned potential took the relaxation's first steps, and DFT finished it. No distortion of lower symmetry was looked for, except any that an order of spins or orbitals brings, so the crystal may be unstable against one.", "The values with spin–orbit coupling rest on a further run, with no atom moved. All the others leave it out. In our tests on six compounds, our DFT code and VASP differed by 0.01 eV per atom on average in the coupling's effect on the formation energy.", "The hull is built from a list of measured and predicted phases of these elements, in the same method. Most of those were relaxed by a learned potential and then loosely by DFT, which in a few left the potential's cell as it was.", "In our tests the cohesive energies of 22 transition metals missed by 0.4 eV per atom on average, and a compound carries its elements' errors in proportion.", "The formation energy is relative to hcp Os and diamond Si.", "In an intermetallic compound, boride, carbide or silicide of a transition metal, the gap in r²SCAN can be too wide as well as too narrow.", "With spin–orbit coupling a gap in r²SCAN is usually too narrow, so it needn't be nearer the real one than the gap without."], "caution": "Some of these results are doubtful; see the notes after them.", "structure": {"cell": {"a": 4.758}, "sites": [["Os", "4a", 0.1264, 0.1264, 0.1264], ["Si", "4a", 0.4145, 0.4145, 0.4145]], "relaxed_in": "r²SCAN", "before_relaxation": {"source": "a measured one from the Crystallography Open Database", "space_group": "P2_13", "cell": {"a": 4.729}, "sites": [["Os", "4a", 0.11, 0.11, 0.11], ["Si", "4a", 0.41, 0.41, 0.41]]}}, "values": {"formation_energy_eV_per_atom": -0.376, "energy_above_hull_meV_per_atom": 0, "cohesive_energy_eV_per_atom": 6.77, "band_gap_eV": 0.61, "gap_is_direct": false, "least_direct_gap_eV": 0.67, "density_g_per_cm3": 13.46, "volume_Å3_per_atom": 13.46, "magnetic_order": "none", "formation_energy_with_spin_orbit_eV_per_atom": -0.336, "band_gap_with_spin_orbit_eV": 0.29, "least_direct_gap_with_spin_orbit_eV": 0.36, "dimensions_of_bonding": 3, "is_polar": false, "nearest_neighbours_Å": {"Os–Si": 2.37}, "neighbours": {"Os": "7 Si (1 at 2.37, 3 at 2.41 and 3 at 2.77 Å) and 6 Os at 2.91 Å", "Si": "7 Os (1 at 2.37, 3 at 2.41 and 3 at 2.77 Å)"}, "shortest_distances_of_other_pairs_Å": {"Si–Si": 2.96}, "lowest_mixture_of_other_formulas": [{"formula": "Os2Si3", "space_group": "Pbcn", "share_of_atoms": 0.833, "formation_energy_eV_per_atom": -0.449, "structure_is_from": "the Materials Project"}, {"formula": "Os", "share_of_atoms": 0.167}], "energy_above_that_mixture_meV_per_atom": -2}, "measured": ["Measured at an unlisted temperature: a = 4.729 Å (Korst et al., Journal of Physical Chemistry 61, 1541, 1957; COD 1527671). The relaxed volume is 1.9% larger. In the measured cell, the relaxed fractional coordinates put every atom within 0.14 Å of its measured place.", "Measured: band gap 0.34 eV (cubic).", "Measured: band gap 0.34 eV (direct).", "Measured: band gap 0.34 eV (cubic FeSi type, 300 K).", "Measured: density 13.71 g/cm³ (FeSi type).", "Measured: formation enthalpy -65.2 kJ/mol, or -0.338 eV/atom (298 K).", "Measured: formation enthalpy -65.2 kJ/mol (298 K).", "Measured: volume 13.22 Å³/atom (diffraction)."], "notes_on_the_results": {"notes": ["With a gap as narrow as this crystal's, r²SCAN can put the wrong valley lowest, as it does in Ge.", "Another structure of this formula, one from the Materials Project in space group Pm-3m, lies 28 meV per atom above the crystal.", "The relaxed crystal is itself among the listed phases, one from the Materials Project, and the Materials Project or the COD lists a sample in its space group.", "No moments survive from a start with parallel spins.", "The band gap is indirect, from a point near k = (0.29, 0, 0) to a point near k = (0.4, 0.04, 0). At their nearest, the two edges' k-points lie 0.15 Å⁻¹ apart. The least direct gap lies at a point near k = (0.35, 0, 0). Here k is in the reciprocal axes of the conventional cell."]}, "run_times": {"relaxation_and_ground_state": ["Our DFT code, r²SCAN single point, 3 runs (8 atoms): from 5 s (432 k-points) to 8 s (5×5×5 k-mesh, spin-polarised) on 4 vCPUs (Intel Xeon), summing to 19 s.", "Our DFT code, r²SCAN relaxation (8 atoms, 250 k-points, 5 steps): 6 s on 4 vCPUs (Intel Xeon 6975P-C).", "Our DFT code, r²SCAN single point with band energies, 3 runs (8 atoms, 250 k-points): from 4 s (bands at 15 k-points) to 12 s (bands at 71 k-points) on 4 vCPUs, summing to 20 s.", "Our DFT code, r²SCAN+SOC single point with band energies, 2 runs (8 atoms, 108 k-points): 13 s (with a search for the band edges over many further k-points) and 19 s (bands at 13 k-points) on 4 vCPUs.", "Together these used 5.1 vCPU-minutes."]}}